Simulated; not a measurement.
{"formula": "KRhPu2S4", "space_group": "Cmcm", "property": "orbital make-up of the electronic states", "method": {"name": "r²SCAN, with Löwdin's projections of the states", "program": "our DFT code", "known_error": "In our tests on 61 crystals, our DFT code and VASP agreed within 0.05 eV on a centre and 1 point on a share nine times in ten, but another choice of orbitals often changes a share by 10 to 60% of itself, and typically moves a centre by 0.1 eV, or by 0.3 for an early metal's d and 0.7 for a metal's p."}, "notes": ["Our DFT code projects the states on free atoms' orbitals, made orthogonal by Löwdin's method, and our own script averages over energy, so counts and shares are approximate.", "A shell's centre is the mean energy of the middle 80% of its filled states, over all its element's atoms, and its marks are the means around their 10% and 90% points. Its count includes its share of the bonds, so a formally empty shell has one too.", "Energies are from the Fermi level, and states are counted down to −12 eV, or −17 for K 3p, Pu 6d and S 3p. A shell may have gaps between its marks, so its centre is a mean and needn't be a level. Weight in a distant band can pull a mark far out, and the centre too.", "In reality the 5f states of Pu are much changed by spin–orbit coupling and by correlation, which are left out, so their figures are only a rough guide.", "Densities of states are of both spins, and are converged to about 5%, except beside narrow peaks and in dips. Those at the Fermi level are averaged over about 0.1 eV, so beside a steep edge they take in its tail.", "The empty d shell of K isn't projected on, though those of Ca, Sr and Ba are. So the other atoms' figures take in part of that weight, and can read up to about a fifth higher than they would beside one of those three.", "The rest of the states lies in shells that aren't named, such as most elements' outer s, or in no orbital, as between the atoms. Most metals' empty p shells aren't projected on, so their neighbours' counts and shares take in part of that weight.", "The d shell of Pu is wide enough to take in part of the neighbours' states, so its weight in the filled states and at the Fermi level can be too high.", "The remaining notes are on the crystal's structure and ground state.", "A partly filled 5f shell has several states in r²SCAN, and a calculation can end in one that is up to 0.1 eV per atom above the lowest, with another gap and another ranking of the magnetic orders. In our tests, r²SCAN's volumes for metals with moments on plutonium ran from 6% too small to 10% too large.", "The ground state's moments on plutonium are the spins alone, without the orbital moments that spin–orbit coupling brings. The real moments on plutonium, and their order, may be quite different, and in many such metals they vanish.", "DFT can miss strong correlation in the 5f bands of plutonium, so the real states at the Fermi level may be quite different.", "r²SCAN can give a metal moments that are too large, or that the real one lacks, and can choose the wrong order."], "values": {"filled_shells": {"K 3p": {"electrons_per_atom": 6.0, "centre_eV": -14.3, "lower_mark_eV": -14.5, "upper_mark_eV": -13.8}, "Rh 4d": {"electrons_per_atom": 8.1, "centre_eV": -2.43, "lower_mark_eV": -5.1, "upper_mark_eV": -0.6}, "Pu 6d": {"electrons_per_atom": 2.2, "centre_eV": null, "lower_mark_eV": null, "upper_mark_eV": -1.1}, "Pu 5f": {"electrons_per_atom": 5.3, "centre_eV": -1.13, "lower_mark_eV": -2.4, "upper_mark_eV": -0.4}, "S 3p": {"electrons_per_atom": 4.5, "centre_eV": -3.69, "lower_mark_eV": -5.2, "upper_mark_eV": -1.7}}, "states_at_the_fermi_level_per_eV_per_atom": 0.84, "mean_states_per_eV_per_atom_in_ranges_from_the_fermi_level": {"−1.5 to 0 eV": 1.17, "−0.3 to 0 eV": 0.59, "0 to 0.3 eV": 0.48, "0 to 1.5 eV": 0.53}, "shares_at_the_fermi_level_percent": {"Pu 5f": 70, "Rh 4d": 13, "S 3p": 8, "Pu 6d": 7, "the rest": 2}, "states_at_the_fermi_level_per_eV_per_atom_of_its_element": {"Rh 4d": 0.85, "Pu 6d": 0.24, "Pu 5f": 2.34, "S 3p": 0.14}}, "structure": {"cell": {"a": 3.886, "b": 14.05, "c": 13.766}, "sites": [["K", "4c", 0, 0.1081, 0.25], ["Rh", "4c", 0, 0.8411, 0.25], ["Pu", "8f", 0, 0.3663, 0.062], ["S", "4a", 0, 0, 0], ["S", "4c", 0, 0.4313, 0.25], ["S", "8f", 0, 0.2652, 0.6111]], "relaxed_in": "r²SCAN", "starting_structure": "a calculated one from the Alexandria database"}, "ground_state": {"method": "r²SCAN", "program": "our DFT code", "energy_above_hull_meV_per_atom": 78, "magnetic_order": "antiferromagnetic"}, "notes_on_the_results": {"notes": ["Part of Pu 6d lies far down, among the s bands, which pull its lower mark down to −13.2 eV, and can pull its centre too, which comes out at −4.94 eV, so neither is given as a value.", "Within 1.5 eV of the Fermi level the density of states, per eV and atom and averaged over about 0.1 eV, is highest (2.01) at −1.30 eV. It stays above half of that from −1.58 to −1.07 eV, which reaches beyond those 1.5 eV. Within 1.5 eV of the Fermi level it is lowest (0.070) at +1.25 eV."]}, "run_times": {"this_property": ["Our DFT code, r²SCAN single point with density of states (32 atoms, 81 k-points, 425-point k-mesh for the density of states, spin-polarised): 7.5 min on 16 vCPUs (Intel Xeon)."]}}